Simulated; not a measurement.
{"film": "amorphous In–Ga–Zn oxide (In:Ga:Zn = 5:1:3)", "defect": "one added H", "method": "Plane-wave PAW DFT in VASP 6.6.1, with the potentials In_d, Ga_d_GW, Zn, O and H, at 450 eV, in a periodic amorphous cell of about 72 metal atoms, made self-consistent at the one k-point (¼, ¼, ¼). Each run begins with a rough one in PBEsol, which in a charged cell gives a BRMIX warning, as it starts from neutral atoms. Every run is a single point at a structure that r²SCAN relaxed in our DFT code, in a cell that a learned potential had quenched. A defect's structure is a minimum from a search about one site. It needn't be the lowest there, nor its charge the stable one. The cell has one defect for about 100 O, and a uniform background cancels any charge. Its O are matched to the perfect film's by the least movement, which also names any vacant site, and a distance from the defect is from the nearest of that site and its H. r²SCAN and LAK are meta-GGAs, and HSE06 is a screened hybrid. A quadrupole coupling, as NMR sees it, is C_Q = eQV_zz/h, where V_zz is the largest principal value in size of the electric field gradient at the nucleus, with the atoms at rest and no spin. η is that tensor's asymmetry, from 0 to 1, and near 1 the sign of C_Q means little. Q is 2.85783 for ²H, −25.58 for ¹⁷O, 772 for ¹¹⁵In, 107 for ⁷¹Ga and 122 for ⁶⁷Zn, in mb (Pyykkö, Mol. Phys. 116, 1328, 2018), the last good to 8%. The cores are frozen, so their polarisation is left out. The atoms described are any H, any hydroxyl's O, the nearest metal to any H on metal and, where electrons are trapped, the nearby metal or pair of metals whose spheres gain most s electrons in r²SCAN. Beside an H, those must also match the metals that hold the electrons in our DFT code. If that leaves no O or no metal, the most changed one is added, which is that within 4 Å whose 1s level the defect moves most, up or down. In, Ga and Zn count as bonded to O within 2.65, 2.35 and 2.5 Å, and to H within 2.45, 2.2 and 2.25, and H to O within 1.3.", "film's_making": "The film is modelled by 6 cubic, periodic and stoichiometric cells of 168 atoms, with no surface and no hydrogen of their own. A learned potential cooled each from a melt, at 10 K/ps from 1,900 to 700 K, at no pressure. 2 more of this film's cells were dropped for beginning to crystallise. r²SCAN relaxed the cells to zero pressure, though a cube keeps a shear stress of about 1 GPa, and aged them: it put a vacancy (neutral, and +2) or a proton at each O, or a hydride beside each metal atom, relaxed, undid that and relaxed again, and kept any form that was over 0.04 eV lower with no O–O or metal–metal bond. A wider search can still find lower ones. A sputtered or ALD film isn't made so, and its structure may differ.", "known_errors": "Against PySCF's r²SCAN with all electrons in 11 small molecules, the gradients at In, Ga and Zn were on average 10 to 12% too small with the usual potentials, and 2 to 4% with semicore ones, which free the next s and p shells. With either they were about 4% too small at O, and 3% too large at H. In four cells of amorphous InGaZnO₄, semicore potentials raised In's by 10%, Ga's by 9% and Zn's by 4%. No value here is corrected for that. In five defects' cells with the usual potentials, a cutoff of 600 eV or four k-points moved an element's in r²SCAN by under 1% on average. No larger cell was tried, and no second code has repeated a film.", "lab_check": "Against seven measured couplings of Zn, Ga and O in crystalline oxides and hydroxides, r²SCAN's median miss was 20%, which misses our bar of 15%, LAK's 20% and HSE06's 18%. r²SCAN's were 20 to 26% too small at three Ga, 43% at the one Zn, and up to 17% too large at three O. With semicore potentials, which we tried afterwards, its median miss was 18%. We found none at In or H, or in a film.", "series": "Quadrupole couplings: added H atoms in amorphous In–Ga–Zn oxide (In:Ga:Zn = 5:1:3)", "cell": {"name": "cell 4, site 101", "atoms_with_no_defect": "In40 Ga8 Zn24 O96", "side_Å": 13.02, "film's_density_g/cm³": 6.31}, "charge": "−1", "hydrogen_is": "H on metal", "atoms_within_4_Å_of_the_defect_or_described_below,_by_their_numbers_in_this_cell,_xyz_in_Å": "H 168: 0.00 0.00 0.00; In 29: -1.28 -1.08 0.74; Zn 69: -0.79 0.42 -1.64; In 21: 0.53 1.88 1.15; O 147: -0.05 2.14 -0.94; O 101: 0.60 -2.21 0.75; O 152: 0.04 -1.41 -2.06; Ga 45: 1.37 -1.92 -0.91; O 85: 1.66 0.36 1.94; O 163: -2.53 0.24 -0.65; O 142: -1.30 1.02 2.04; O 94: 2.87 -0.86 -0.93; Zn 60: 1.86 2.27 -1.64; O 114: 2.59 2.28 0.18; In 26: 3.39 0.33 0.71; O 137: -2.35 -2.63 -0.36; O 95: -2.23 -1.57 2.51; Zn 62: 1.65 -1.10 3.13; Zn 56: -1.28 -2.86 -2.00; O 109: -0.92 0.56 -3.60; O 158: 2.20 0.95 -3.13; Zn 59: -1.42 -0.11 3.68", "about_this_form": ["This form came from a search for H on metal, which usually isn't the lowest at this charge: in r²SCAN a hydroxyl beside a metal–metal bond is often lower."], "nuclei": [{"nucleus": "²H of atom 168", "is": "an H on metal", "neighbours_(and_how_many_O_each_metal_has)": "In at 1.83 Å (5 O), Zn at 1.87 Å (4 O), In at 2.27 Å (5 O); nearest O at 2.34 and 2.41 Å", "C_Q_MHz": {"r²SCAN": 0.032, "LAK": 0.034, "HSE06": 0.033}, "η": {"r²SCAN": 0.57, "LAK": 0.58, "HSE06": 0.64}}, {"nucleus": "¹⁷O of atom 152", "is": "the most changed O within 4 Å", "neighbours_(and_how_many_O_each_metal_has)": "Ga at 1.83 Å (4 O), Zn at 1.96 Å (4 O), Zn at 2.05 Å (4 O), In at 2.48 Å (6 O)", "from_the_defect_Å": 2.5, "in_the_perfect_film": "Ga at 1.83 Å (4 O), Zn at 1.98 Å (4 O), Zn at 2.01 Å (4 O), In at 2.31 Å (6 O)", "moved_from_there_Å": 0.77, "in_the_perfect_film_in_r²SCAN": {"C_Q_MHz": 2.61, "η": 0.55}, "C_Q_MHz": {"r²SCAN": 3.06, "LAK": 2.94, "HSE06": 3.16}, "η": {"r²SCAN": 0.29, "LAK": 0.28, "HSE06": 0.32}}, {"nucleus": "¹¹⁵In of atom 29", "is": "the nearest metal to an H on metal", "neighbours": "O at 2.07, 2.18, 2.19, 2.29 and 2.47 Å; H at 1.83 Å; nearest metal Zn at 2.86 Å", "from_the_defect_Å": 1.83, "in_the_perfect_film": "O at 2.09, 2.18, 2.19, 2.23, 2.31 and 2.35 Å; nearest metal Zn at 2.99 Å", "moved_from_there_Å": 0.11, "in_the_perfect_film_in_r²SCAN": {"C_Q_MHz": -125, "η": 0.68}, "C_Q_MHz": {"r²SCAN": -288, "LAK": -290, "HSE06": -304}, "η": {"r²SCAN": 0.02, "LAK": 0.01, "HSE06": 0.02}}], "other_atoms_within_4_Å": {"columns": "the atom (and its neighbours), its distance from the defect in Å, C_Q in MHz in the perfect film in r²SCAN, the same here in r²SCAN, LAK and HSE06, and η here in r²SCAN", "rows": ["Zn 69 (4 O and 1 H, was 4 O) 1.87 16.7 -12.7 -13.0 -13.1 0.98", "In 21 (5 O and 1 H, was 5 O) 2.27 -165 -126 -126 -132 0.60", "O 147 (In2Zn2) 2.34 -1.80 2.56 2.52 2.70 0.45", "O 101 (In2Ga, was In2GaZn) 2.41 3.82 4.49 4.16 4.71 0.36", "Ga 45 (4 O) 2.53 -16.2 12.1 12.2 12.6 0.50", "O 85 (In2Zn) 2.58 4.42 5.13 4.77 5.41 0.51", "O 163 (In2Zn2) 2.62 2.93 2.50 2.33 2.62 0.31", "O 142 (In2GaZn) 2.62 2.63 3.51 3.31 3.66 0.12", "O 94 (In2Ga) 3.14 5.49 5.51 5.16 5.76 0.36", "Zn 60 (4 O) 3.36 17.8 14.5 14.8 14.9 0.86", "O 114 (In3Zn) 3.45 2.32 -1.78 1.77 -1.85 1.00", "In 26 (5 O, was 6 O) 3.48 151 160 159 166 0.41", "O 137 (In2Zn2) 3.54 -1.93 2.36 2.20 2.39 0.94", "O 95 (In3Zn) 3.71 1.38 1.54 1.46 1.69 0.94", "Zn 62 (4 O, was 5 O) 3.71 -26.0 -27.0 -27.5 -28.4 0.56", "Zn 56 (4 O) 3.72 13.1 9.7 9.9 9.8 0.89", "O 109 (In2GaZn) 3.76 1.55 1.57 1.53 1.65 0.63", "O 158 (In2Zn2) 3.94 2.30 -2.04 -1.87 -2.16 0.87", "Zn 59 (4 O) 3.95 17.5 16.7 17.1 17.2 0.80"]}, "run_times": ["r²SCAN ground state, with core levels and field gradients, in VASP, 2 runs (168 to 169 atoms): 646 to 879 s each on 16 vCPUs (AMD EPYC).", "LAK ground state, with core levels and field gradients, in VASP (169 atoms): 848 s on 16 vCPUs (AMD EPYC).", "HSE06 ground state, with core levels and field gradients, in VASP (169 atoms): 2,886 s on 16 vCPUs (AMD EPYC)."]}